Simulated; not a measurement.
{"series": "Thermal ALD on ε-TaN(10-11) from Ta((CH3)3CN)(N(CH3)2)3", "what_changes": "the co-reactant", "about": "These values are gathered from the members' own records, and the series may have further members that aren't given here. A pair of members is compared in the methods that have both. The methods disagree on it if two put it in opposite orders, each by more than any stated margin, and it's otherwise too close to tell if one is within that margin. Signs are counted likewise. A percentage is null where the mean size is within the margin. Agreement between methods doesn't show that they're right.", "quantities": [{"quantity": "the lowest temperature at which the film grows, limited or not, in K", "methods_and_checks": ["Our own mean-field simulations of thermal ALD on one face of the film, every 25 °C from 50 to 650 °C, with rate constants from plane-wave DFT: rev-vdW-DF2's structures and vibrations, and each functional's single points. Doses are 10 Pa of the precursor for 2 s and 100 Pa of each co-reactant for 10 s. optB88-vdW is close kin to rev-vdW-DF2, and RPBE has no dispersion, which can give a molecule a false barrier to landing. The model has only the film's own surface and buries free carbon only where a quantity says so, so it can miss the decomposition that ends a real window. It assumes that by-products never return, so that an uphill cycle can run, that a dose of Si or B limits itself, and that just one layer of a compound film can react in a cycle, and mixes freely. It also assumes that H and a co-reactant's own species don't crowd the precursor's, though in DFT's layers they do. Many windows rest on that, so a note gives rev-vdW-DF2's value with shared crowding where it differs. Each cycle has its own list of steps, whose choice can change a carbon-bearing precursor's growth hundreds of times, and decide whether there is any. A full layer can jam, since a step's products need their whole size in it, which can give a false lack of growth. Growth can be very sensitive to those sizes: making one residue 7% smaller cut one cycle's a hundredfold, and giving fragments that differ only in H their own sizes, in place of one, moved some onsets by over 200 K, in several functionals alike. Growth counts as the film's where it's near its composition, the precursor doesn't go on depositing with its residues, and no one foreign solid stays favoured, with over one atom a nm² of its foreign elements on the face, through all the doses (in unlimited growth, the precursor's) of the last cycle, or of most of the last ones where they swing. One usually is after some dose, so a real film may be impure. Growth doesn't count as self-limited where a longer dose of the precursor, or of a co-reactant with Al or Zn, was found to raise the deposit steeply, to several layers. All four functionals put every checked deposition from a halide, a carbonyl or RuO4 too far uphill, by about half of its enthalpy's mean size, so a lack of growth, or etching, may be false even where they agree. This model missed our pass mark against published processes (70% of each outcome right, and temperatures within 50 K, better than guessing their median and 75% in order). So did an earlier version, whose cases guided its changes. It ran at its own doses, on flat faces, and is fitted to no case, but wasn't built blind to any. Growth counted, self-limited or not, at any temperature that the paper tried, unless one foreign solid stayed favoured. The figures are rev-vdW-DF2's. Its new cases are too few for a pass. Of 6 processes that grew the metal, it grew it in 3, but all of those are just old cases with one more dose. In 6 that grew an oxide or a nitride, it grew no metal, but nothing else either. For 7 precursors, its temperatures of decomposition were a mean 219 K from the published ones (42% of the absolute temperature; +162 K with its sign), or 120 K (23%; +40 K) if their carbon can become graphite, against 85 K for guessing their median. Many of the published ones are only upper bounds, and one is disputed. On the old cases, which are no test of the changes, it grew the metal in 19 of the 24 that did (RPBE in 4, and rev-vdW-DF2 in 2 if every adsorbate crowds every other), and wrongly in 3 of the 11 that didn't. It was off by 78 K (16%; +58 K) in 18 lowest reported temperatures of growth, against 47 K for guessing, and by 267 K (50%; +255 K) in 8 of decomposition, or 126 K (24%; +37 K) with graphite, against 86 K. Temperatures outside 50 to 650 °C count as those ends, and without graphite 9 of the 15 precursors didn't decompose below 650 °C. Most of the processes that grew the metal burn the ligands of Ru, Rh or Ir, and none confirms the model's growth from a chloride, or of a silicide or an aluminide. The model also missed our pass mark on published processes for Co, Cu, Ni, Pt, W and four nitrides, with no silicide or aluminide among them. They were listed beforehand, but the model was then changed after runs on closely related cycles, and a few weren't calculated. In rev-vdW-DF2 it grew the metal in 13 of 15 that did (7 if every adsorbate crowds every other, and 4 in RPBE), though two of those were only a Cu precursor's own decomposition. The count stayed at 13 until more of nitrogen's steps were added, which made it 14, but that came after these results had been seen, so the gain is no test. It grew the metal in just 2 of 12 more that had been set aside as poorer tests. It grew a conducting nitride in 2 of 10 that did, and only from 450 °C. Of 28 that gave an oxide, another nitride or nothing, it wrongly grew the conductor in 11 (4 with that crowding), and nothing in 14. With O₂ or O₃ as the only co-reactant, all 12 processes of Co, Cu, Ni and W really gave oxides, but it gave the metal in 7. It was off by a mean 122 K (23% of the absolute temperature; +89 K with its sign) in 11 lowest reported temperatures of growth, most of all on the nitrides, against 79 K for guessing their median. In 11 temperatures of decomposition, many only bounds and none on Cu or Ni, it was off by 264 K (51%; +264 K), or 135 K (26%; +84 K) with graphite, against 66 K. Those figures count as 650 °C the 2 that didn't grow below that, and the 7 that didn't decompose (1 with graphite)."], "members": [{"member": "(CH3)2NNH2", "note": "None up to 923 K in rev-vdW-DF2, r²SCAN+rVV10, optB88-vdW and RPBE. On a nitride the model has only some of the states through which a real cycle may run, and the metal has to lose its halogens and organic ligands before it joins the film. That can decide the outcome, so a lack of growth may be false. The precursor's carbon has no sink in the model's main runs, so any that stays shuts the face, and limits the growth by assumption. A lack of deposition by the precursor alone, or a window's upper end, is therefore no sign that it's stable. In the other limit, if its carbon can also become graphite with no barrier, which may be too easy, the precursor alone first goes on depositing at 275 °C in rev-vdW-DF2. Only bare C atoms and chains become graphite, so any other fragments can jam the face, and delay that by over 100 K."}, {"member": "(CH3)3CNH2", "note": "None up to 923 K in rev-vdW-DF2, r²SCAN+rVV10, optB88-vdW and RPBE. On a nitride the model has only some of the states through which a real cycle may run, and the metal has to lose its halogens and organic ligands before it joins the film. That can decide the outcome, so a lack of growth may be false. The precursor's carbon has no sink in the model's main runs, so any that stays shuts the face, and limits the growth by assumption. A lack of deposition by the precursor alone, or a window's upper end, is therefore no sign that it's stable. In the other limit, if its carbon can also become graphite with no barrier, which may be too easy, the precursor alone first goes on depositing at 275 °C in rev-vdW-DF2. Only bare C atoms and chains become graphite, so any other fragments can jam the face, and delay that by over 100 K."}, {"member": "H2 and then NH3", "note": "With shared crowding, 673 K. At 375 °C rev-vdW-DF2 favours solid C after Ta((CH3)3CN)(N(CH3)2)3, by 1.43 eV an atom. The model keeps such atoms on top, for another dose to remove, so a real film may be less pure, or that solid. On a nitride the model has only some of the states through which a real cycle may run, and the metal has to lose its halogens and organic ligands before it joins the film. That can decide the outcome, so a lack of growth may be false. In rev-vdW-DF2 a deposit of another composition grows at 250 to 300 °C, which doesn't count as the film. At 250 °C the solids gain 1.7 N for each Ta. At 325 °C in rev-vdW-DF2; 450 °C in r²SCAN+rVV10; 450 °C in optB88-vdW; 500 °C in RPBE the deposit has over 1.25 N for each Ta, so it's partly or wholly a higher nitride, though within 9 at.% of TaN. The precursor's carbon has no sink in the model's main runs, so any that stays shuts the face, and limits the growth by assumption. A lack of deposition by the precursor alone, or a window's upper end, is therefore no sign that it's stable. In the other limit, if its carbon can also become graphite with no barrier, which may be too easy, the precursor alone first goes on depositing at 275 °C in rev-vdW-DF2. Only bare C atoms and chains become graphite, so any other fragments can jam the face, and delay that by over 100 K. In rev-vdW-DF2 at 375 °C more of the metal goes into Ta5N6 than into TaN. It counts as the film because the whole deposit is within 9 at.% of its composition. In rev-vdW-DF2 at 300 to 400 °C a dose converts or removes nearly all of the main solid in the one layer within reach, so with a deeper reach it might go on.", "rev-vdW-DF2": 598.0, "r²SCAN+rVV10": 723.0, "optB88-vdW": 723.0, "RPBE": 773.0}, {"member": "N2H4", "note": "With shared crowding, 873 K. The cycles already deposit from 723 K in rev-vdW-DF2 (solid C), 748 K in r²SCAN+rVV10 (solid C) and 748 K in optB88-vdW (solid C), and only the favouring of that solid keeps this from counting. How much of it would form wasn't calculated. On a nitride the model has only some of the states through which a real cycle may run, and the metal has to lose its halogens and organic ligands before it joins the film. That can decide the outcome, so a lack of growth may be false. At 500 °C in RPBE the deposit has over 1.25 N for each Ta, so it's partly or wholly a higher nitride, though within 9 at.% of TaN. The precursor's carbon has no sink in the model's main runs, so any that stays shuts the face, and limits the growth by assumption. A lack of deposition by the precursor alone, or a window's upper end, is therefore no sign that it's stable. In the other limit, if its carbon can also become graphite with no barrier, which may be too easy, the precursor alone first goes on depositing at 275 °C in rev-vdW-DF2. Only bare C atoms and chains become graphite, so any other fragments can jam the face, and delay that by over 100 K. In rev-vdW-DF2 at 225 to 250 and 300 to 400 °C a dose converts or removes nearly all of the main solid in the one layer within reach, so with a deeper reach it might go on.", "rev-vdW-DF2": 798.0, "r²SCAN+rVV10": 848.0, "optB88-vdW": 823.0, "RPBE": 773.0}, {"member": "NH3", "note": "With shared crowding, 923 K. The cycles already deposit from 773 K in rev-vdW-DF2 (solid C), 798 K in r²SCAN+rVV10 (solid C) and 773 K in optB88-vdW (solid C), and only the favouring of that solid keeps this from counting. How much of it would form wasn't calculated. On a nitride the model has only some of the states through which a real cycle may run, and the metal has to lose its halogens and organic ligands before it joins the film. That can decide the outcome, so a lack of growth may be false. At 500 °C in RPBE the deposit has over 1.25 N for each Ta, so it's partly or wholly a higher nitride, though within 9 at.% of TaN. The precursor's carbon has no sink in the model's main runs, so any that stays shuts the face, and limits the growth by assumption. A lack of deposition by the precursor alone, or a window's upper end, is therefore no sign that it's stable. In the other limit, if its carbon can also become graphite with no barrier, which may be too easy, the precursor alone first goes on depositing at 275 °C in rev-vdW-DF2. Only bare C atoms and chains become graphite, so any other fragments can jam the face, and delay that by over 100 K. In rev-vdW-DF2 at 325 to 400 °C a dose converts or removes nearly all of the main solid in the one layer within reach, so with a deeper reach it might go on.", "rev-vdW-DF2": 823.0, "r²SCAN+rVV10": 873.0, "optB88-vdW": 848.0, "RPBE": 773.0}, {"member": "NH3 and then H2", "note": "With shared crowding, 698 K. At 350 °C rev-vdW-DF2 favours solid C after Ta((CH3)3CN)(N(CH3)2)3, by 1.42 eV an atom; and C after NH3, by 0.58 eV an atom. The model keeps such atoms on top, for another dose to remove, so a real film may be less pure, or that solid. On a nitride the model has only some of the states through which a real cycle may run, and the metal has to lose its halogens and organic ligands before it joins the film. That can decide the outcome, so a lack of growth may be false. In rev-vdW-DF2 a deposit of another composition grows at 250 °C, which doesn't count as the film. At 250 °C the solids gain 1.5 N for each Ta. At 275 °C in rev-vdW-DF2; 325 °C in r²SCAN+rVV10; 375 to 400 °C in optB88-vdW the deposit has over 1.25 N for each Ta, so it's partly or wholly a higher nitride, though within 9 at.% of TaN. The precursor's carbon has no sink in the model's main runs, so any that stays shuts the face, and limits the growth by assumption. A lack of deposition by the precursor alone, or a window's upper end, is therefore no sign that it's stable. In the other limit, if its carbon can also become graphite with no barrier, which may be too easy, the precursor alone first goes on depositing at 275 °C in rev-vdW-DF2. Only bare C atoms and chains become graphite, so any other fragments can jam the face, and delay that by over 100 K. At 250 °C in r²SCAN+rVV10 the cycles don't settle, but swing, and their mean is given. Such swings need the model's uniform layer, and may not be real. In rev-vdW-DF2 at 275 to 400 °C a dose converts or removes nearly all of the main solid in the one layer within reach, so with a deeper reach it might go on.", "rev-vdW-DF2": 548.0, "r²SCAN+rVV10": 598.0, "optB88-vdW": 648.0, "RPBE": 648.0}], "agreement": {"margin": 25.0, "all methods but RPBE": {"on_each_member's_sign": {"agree": 4, "disagree": 0}, "on_each_pair's_order": {"agree": 5, "disagree": 0, "too_close_to_tell": 1}}, "all methods": {"on_each_member's_sign": {"agree": 4, "disagree": 0}, "on_each_pair's_order": {"agree": 3, "disagree": 0, "too_close_to_tell": 3}}, "r²SCAN+rVV10 against rev-vdW-DF2": {"on_each_member's_sign": {"agree": 4, "disagree": 0}, "on_each_pair's_order": {"agree": 5, "disagree": 0, "too_close_to_tell": 1}, "mean_difference": 68.8, "mean_absolute_difference_as_percent_of_the_mean_size": 9.9, "mean_absolute_difference_in_changes_between_members_as_percent_of_their_mean_size": 22.0}, "optB88-vdW against rev-vdW-DF2": {"on_each_member's_sign": {"agree": 4, "disagree": 0}, "on_each_pair's_order": {"agree": 5, "disagree": 0, "too_close_to_tell": 1}, "mean_difference": 68.8, "mean_absolute_difference_as_percent_of_the_mean_size": 9.9, "mean_absolute_difference_in_changes_between_members_as_percent_of_their_mean_size": 36.6}, "RPBE against rev-vdW-DF2": {"on_each_member's_sign": {"agree": 4, "disagree": 0}, "on_each_pair's_order": {"agree": 3, "disagree": 0, "too_close_to_tell": 3}, "mean_difference": 50.0, "mean_absolute_difference_as_percent_of_the_mean_size": 12.6, "mean_absolute_difference_in_changes_between_members_as_percent_of_their_mean_size": 78.0}}}, {"quantity": "the width of the film's window of self-limited growth up to 400 °C, in K (25 for each temperature in it)", "methods_and_checks": ["Our own mean-field simulations of thermal ALD on one face of the film, every 25 °C from 50 to 650 °C, with rate constants from plane-wave DFT: rev-vdW-DF2's structures and vibrations, and each functional's single points. Doses are 10 Pa of the precursor for 2 s and 100 Pa of each co-reactant for 10 s. optB88-vdW is close kin to rev-vdW-DF2, and RPBE has no dispersion, which can give a molecule a false barrier to landing. The model has only the film's own surface and buries free carbon only where a quantity says so, so it can miss the decomposition that ends a real window. It assumes that by-products never return, so that an uphill cycle can run, that a dose of Si or B limits itself, and that just one layer of a compound film can react in a cycle, and mixes freely. It also assumes that H and a co-reactant's own species don't crowd the precursor's, though in DFT's layers they do. Many windows rest on that, so a note gives rev-vdW-DF2's value with shared crowding where it differs. Each cycle has its own list of steps, whose choice can change a carbon-bearing precursor's growth hundreds of times, and decide whether there is any. A full layer can jam, since a step's products need their whole size in it, which can give a false lack of growth. Growth can be very sensitive to those sizes: making one residue 7% smaller cut one cycle's a hundredfold, and giving fragments that differ only in H their own sizes, in place of one, moved some onsets by over 200 K, in several functionals alike. Growth counts as the film's where it's near its composition, the precursor doesn't go on depositing with its residues, and no one foreign solid stays favoured, with over one atom a nm² of its foreign elements on the face, through all the doses (in unlimited growth, the precursor's) of the last cycle, or of most of the last ones where they swing. One usually is after some dose, so a real film may be impure. Growth doesn't count as self-limited where a longer dose of the precursor, or of a co-reactant with Al or Zn, was found to raise the deposit steeply, to several layers. All four functionals put every checked deposition from a halide, a carbonyl or RuO4 too far uphill, by about half of its enthalpy's mean size, so a lack of growth, or etching, may be false even where they agree. This model missed our pass mark against published processes (70% of each outcome right, and temperatures within 50 K, better than guessing their median and 75% in order). So did an earlier version, whose cases guided its changes. It ran at its own doses, on flat faces, and is fitted to no case, but wasn't built blind to any. Growth counted, self-limited or not, at any temperature that the paper tried, unless one foreign solid stayed favoured. The figures are rev-vdW-DF2's. Its new cases are too few for a pass. Of 6 processes that grew the metal, it grew it in 3, but all of those are just old cases with one more dose. In 6 that grew an oxide or a nitride, it grew no metal, but nothing else either. For 7 precursors, its temperatures of decomposition were a mean 219 K from the published ones (42% of the absolute temperature; +162 K with its sign), or 120 K (23%; +40 K) if their carbon can become graphite, against 85 K for guessing their median. Many of the published ones are only upper bounds, and one is disputed. On the old cases, which are no test of the changes, it grew the metal in 19 of the 24 that did (RPBE in 4, and rev-vdW-DF2 in 2 if every adsorbate crowds every other), and wrongly in 3 of the 11 that didn't. It was off by 78 K (16%; +58 K) in 18 lowest reported temperatures of growth, against 47 K for guessing, and by 267 K (50%; +255 K) in 8 of decomposition, or 126 K (24%; +37 K) with graphite, against 86 K. Temperatures outside 50 to 650 °C count as those ends, and without graphite 9 of the 15 precursors didn't decompose below 650 °C. Most of the processes that grew the metal burn the ligands of Ru, Rh or Ir, and none confirms the model's growth from a chloride, or of a silicide or an aluminide. The model also missed our pass mark on published processes for Co, Cu, Ni, Pt, W and four nitrides, with no silicide or aluminide among them. They were listed beforehand, but the model was then changed after runs on closely related cycles, and a few weren't calculated. In rev-vdW-DF2 it grew the metal in 13 of 15 that did (7 if every adsorbate crowds every other, and 4 in RPBE), though two of those were only a Cu precursor's own decomposition. The count stayed at 13 until more of nitrogen's steps were added, which made it 14, but that came after these results had been seen, so the gain is no test. It grew the metal in just 2 of 12 more that had been set aside as poorer tests. It grew a conducting nitride in 2 of 10 that did, and only from 450 °C. Of 28 that gave an oxide, another nitride or nothing, it wrongly grew the conductor in 11 (4 with that crowding), and nothing in 14. With O₂ or O₃ as the only co-reactant, all 12 processes of Co, Cu, Ni and W really gave oxides, but it gave the metal in 7. It was off by a mean 122 K (23% of the absolute temperature; +89 K with its sign) in 11 lowest reported temperatures of growth, most of all on the nitrides, against 79 K for guessing their median. In 11 temperatures of decomposition, many only bounds and none on Cu or Ni, it was off by 264 K (51%; +264 K), or 135 K (26%; +84 K) with graphite, against 66 K. Those figures count as 650 °C the 2 that didn't grow below that, and the 7 that didn't decompose (1 with graphite)."], "members": [{"member": "(CH3)2NNH2", "note": "On a nitride the model has only some of the states through which a real cycle may run, and the metal has to lose its halogens and organic ligands before it joins the film. That can decide the outcome, so a lack of growth may be false. The precursor's carbon has no sink in the model's main runs, so any that stays shuts the face, and limits the growth by assumption. A lack of deposition by the precursor alone, or a window's upper end, is therefore no sign that it's stable. In the other limit, if its carbon can also become graphite with no barrier, which may be too easy, the precursor alone first goes on depositing at 275 °C in rev-vdW-DF2. Only bare C atoms and chains become graphite, so any other fragments can jam the face, and delay that by over 100 K.", "rev-vdW-DF2": 0.0, "r²SCAN+rVV10": 0.0, "optB88-vdW": 0.0, "RPBE": 0.0}, {"member": "(CH3)3CNH2", "note": "On a nitride the model has only some of the states through which a real cycle may run, and the metal has to lose its halogens and organic ligands before it joins the film. That can decide the outcome, so a lack of growth may be false. The precursor's carbon has no sink in the model's main runs, so any that stays shuts the face, and limits the growth by assumption. A lack of deposition by the precursor alone, or a window's upper end, is therefore no sign that it's stable. In the other limit, if its carbon can also become graphite with no barrier, which may be too easy, the precursor alone first goes on depositing at 275 °C in rev-vdW-DF2. Only bare C atoms and chains become graphite, so any other fragments can jam the face, and delay that by over 100 K.", "rev-vdW-DF2": 0.0, "r²SCAN+rVV10": 0.0, "optB88-vdW": 0.0, "RPBE": 0.0}, {"member": "H2 and then NH3", "note": "With shared crowding, 25 K. The precursor's own deposition leaves 0 K of rev-vdW-DF2's window if its carbon can also become graphite with no barrier. At 375 °C rev-vdW-DF2 favours solid C after Ta((CH3)3CN)(N(CH3)2)3, by 1.43 eV an atom. The model keeps such atoms on top, for another dose to remove, so a real film may be less pure, or that solid. On a nitride the model has only some of the states through which a real cycle may run, and the metal has to lose its halogens and organic ligands before it joins the film. That can decide the outcome, so a lack of growth may be false. In rev-vdW-DF2 a deposit of another composition grows at 250 to 300 °C, which doesn't count as the film. At 250 °C the solids gain 1.7 N for each Ta. At 325 °C in rev-vdW-DF2; 450 °C in r²SCAN+rVV10; 450 °C in optB88-vdW; 500 °C in RPBE the deposit has over 1.25 N for each Ta, so it's partly or wholly a higher nitride, though within 9 at.% of TaN. The precursor's carbon has no sink in the model's main runs, so any that stays shuts the face, and limits the growth by assumption. A lack of deposition by the precursor alone, or a window's upper end, is therefore no sign that it's stable. In the other limit, if its carbon can also become graphite with no barrier, which may be too easy, the precursor alone first goes on depositing at 275 °C in rev-vdW-DF2. Only bare C atoms and chains become graphite, so any other fragments can jam the face, and delay that by over 100 K. In rev-vdW-DF2 at 375 °C more of the metal goes into Ta5N6 than into TaN. It counts as the film because the whole deposit is within 9 at.% of its composition. In rev-vdW-DF2 at 300 to 400 °C a dose converts or removes nearly all of the main solid in the one layer within reach, so with a deeper reach it might go on.", "rev-vdW-DF2": 100.0, "r²SCAN+rVV10": 0.0, "optB88-vdW": 0.0, "RPBE": 0.0}, {"member": "N2H4", "note": "On a nitride the model has only some of the states through which a real cycle may run, and the metal has to lose its halogens and organic ligands before it joins the film. That can decide the outcome, so a lack of growth may be false. At 500 °C in RPBE the deposit has over 1.25 N for each Ta, so it's partly or wholly a higher nitride, though within 9 at.% of TaN. The precursor's carbon has no sink in the model's main runs, so any that stays shuts the face, and limits the growth by assumption. A lack of deposition by the precursor alone, or a window's upper end, is therefore no sign that it's stable. In the other limit, if its carbon can also become graphite with no barrier, which may be too easy, the precursor alone first goes on depositing at 275 °C in rev-vdW-DF2. Only bare C atoms and chains become graphite, so any other fragments can jam the face, and delay that by over 100 K. In rev-vdW-DF2 at 225 to 250 and 300 to 400 °C a dose converts or removes nearly all of the main solid in the one layer within reach, so with a deeper reach it might go on.", "rev-vdW-DF2": 0.0, "r²SCAN+rVV10": 0.0, "optB88-vdW": 0.0, "RPBE": 0.0}, {"member": "NH3", "note": "On a nitride the model has only some of the states through which a real cycle may run, and the metal has to lose its halogens and organic ligands before it joins the film. That can decide the outcome, so a lack of growth may be false. At 500 °C in RPBE the deposit has over 1.25 N for each Ta, so it's partly or wholly a higher nitride, though within 9 at.% of TaN. The precursor's carbon has no sink in the model's main runs, so any that stays shuts the face, and limits the growth by assumption. A lack of deposition by the precursor alone, or a window's upper end, is therefore no sign that it's stable. In the other limit, if its carbon can also become graphite with no barrier, which may be too easy, the precursor alone first goes on depositing at 275 °C in rev-vdW-DF2. Only bare C atoms and chains become graphite, so any other fragments can jam the face, and delay that by over 100 K. In rev-vdW-DF2 at 325 to 400 °C a dose converts or removes nearly all of the main solid in the one layer within reach, so with a deeper reach it might go on.", "rev-vdW-DF2": 0.0, "r²SCAN+rVV10": 0.0, "optB88-vdW": 0.0, "RPBE": 0.0}, {"member": "NH3 and then H2", "note": "With shared crowding, 0 K. The precursor's own deposition leaves 0 K of rev-vdW-DF2's window if its carbon can also become graphite with no barrier. At 350 °C rev-vdW-DF2 favours solid C after Ta((CH3)3CN)(N(CH3)2)3, by 1.42 eV an atom; and C after NH3, by 0.58 eV an atom. The model keeps such atoms on top, for another dose to remove, so a real film may be less pure, or that solid. On a nitride the model has only some of the states through which a real cycle may run, and the metal has to lose its halogens and organic ligands before it joins the film. That can decide the outcome, so a lack of growth may be false. In rev-vdW-DF2 a deposit of another composition grows at 250 °C, which doesn't count as the film. At 250 °C the solids gain 1.5 N for each Ta. At 275 °C in rev-vdW-DF2; 325 °C in r²SCAN+rVV10; 375 to 400 °C in optB88-vdW the deposit has over 1.25 N for each Ta, so it's partly or wholly a higher nitride, though within 9 at.% of TaN. The precursor's carbon has no sink in the model's main runs, so any that stays shuts the face, and limits the growth by assumption. A lack of deposition by the precursor alone, or a window's upper end, is therefore no sign that it's stable. In the other limit, if its carbon can also become graphite with no barrier, which may be too easy, the precursor alone first goes on depositing at 275 °C in rev-vdW-DF2. Only bare C atoms and chains become graphite, so any other fragments can jam the face, and delay that by over 100 K. At 250 °C in r²SCAN+rVV10 the cycles don't settle, but swing, and their mean is given. Such swings need the model's uniform layer, and may not be real. In rev-vdW-DF2 at 275 to 400 °C a dose converts or removes nearly all of the main solid in the one layer within reach, so with a deeper reach it might go on.", "rev-vdW-DF2": 125.0, "r²SCAN+rVV10": 100.0, "optB88-vdW": 50.0, "RPBE": 50.0}], "agreement": {"margin": 25.0, "all methods but RPBE": {"on_each_member's_sign": {"agree": 1, "disagree": 0, "too_close_to_tell": 5}, "on_each_pair's_order": {"agree": 4, "disagree": 0, "too_close_to_tell": 11}}, "all methods": {"on_each_member's_sign": {"agree": 1, "disagree": 0, "too_close_to_tell": 5}, "on_each_pair's_order": {"agree": 4, "disagree": 0, "too_close_to_tell": 11}}, "r²SCAN+rVV10 against rev-vdW-DF2": {"on_each_member's_sign": {"agree": 1, "disagree": 0, "too_close_to_tell": 5}, "on_each_pair's_order": {"agree": 4, "disagree": 0, "too_close_to_tell": 11}, "mean_difference": -20.8, "mean_absolute_difference_as_percent_of_the_mean_size": 55.6, "mean_absolute_difference_in_changes_between_members_as_percent_of_their_mean_size": 62.2}, "optB88-vdW against rev-vdW-DF2": {"on_each_member's_sign": {"agree": 1, "disagree": 0, "too_close_to_tell": 5}, "on_each_pair's_order": {"agree": 4, "disagree": 0, "too_close_to_tell": 11}, "mean_difference": -29.2, "mean_absolute_difference_as_percent_of_the_mean_size": 77.8, "mean_absolute_difference_in_changes_between_members_as_percent_of_their_mean_size": 78.4}, "RPBE against rev-vdW-DF2": {"on_each_member's_sign": {"agree": 1, "disagree": 0, "too_close_to_tell": 5}, "on_each_pair's_order": {"agree": 4, "disagree": 0, "too_close_to_tell": 11}, "mean_difference": -29.2, "mean_absolute_difference_as_percent_of_the_mean_size": 77.8, "mean_absolute_difference_in_changes_between_members_as_percent_of_their_mean_size": 78.4}}}]}